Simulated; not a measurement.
{"formula": "Hf2Zr3Sb3", "space_group": "P6_3/mcm", "property": "Mössbauer parameters", "of": {"nucleus": "121Sb"}, "method": {"name": "r²SCAN", "program": "dft", "known_error": "In our tests its isomer shifts missed 16 measured ones by 0.5 mm/s on average, and its quadrupole couplings missed 83 measured ones of various elements, three of them Sb's, by 10% in the median."}, "notes": ["The parameters are for atoms at rest. Velocities are for the γ ray of 37.13 keV. The coupling is eQVzz, for the ground level's tabulated quadrupole moment Q of −543 mb (Stone, IAEA, INDC(NDS)-0833, 2021).", "The hyperfine field rests on the calculated magnetic order, leaves out its orbital and dipolar parts, and isn't given as a value. At Sb in Pd₂MnSb it was 15% too large (Phys. Rev. C 13, OSTI 7362589).", "The isomer shift is against InSb, from the density at the nucleus by a straight line that is fitted to the measured shifts of 16 sites. In our tests that line put InSb itself at +0.47 mm/s, and not at zero. How well it ranks similar crystals hasn't been tested.", "Spin–orbit coupling is left out, which can move the gradients at and beside Hf and Sb. In our tests it moved some heavy elements' by next to nothing, and Bi's in Bi₂Se₃ by over half.", "The gradients are those of the magnetic state, whose order, uneven filling of the orbitals or slight distortion can give a site a gradient or an asymmetry that the structure's symmetry forbids."], "caution": "The crystal's structure or ground state is in some doubt; see the notes after the results.", "structure": {"cell": {"a": 8.465, "c": 5.731}, "sites": [["Hf", "4d", "1/3", "2/3", 0], ["Zr", "6g", 0.2555, 0, 0.25], ["Sb", "6g", 0.6125, 0, 0.25]], "relaxed_in": "r²SCAN", "starting_structure": "a calculated one from the Alexandria database"}, "values": {"sites": {"Sb": {"isomer_shift_mm_per_s": 2.29, "quadrupole_coupling_mm_per_s": -2.98, "Vzz_1e21_V_per_m2": 6.79, "asymmetry": 0.45, "Vzz_axis": "along c", "contact_hyperfine_field_T": null}}}, "ground_state": {"method": "r²SCAN", "program": "dft", "energy_above_hull_meV_per_atom": 41, "magnetic_order": "ferromagnetic", "kind_of_order_is_decided_in_this_method": false}, "notes_on_the_results": {"notes": ["At Sb the calculation gives a contact hyperfine field of −4.7 T, counted as positive along the crystal's net spin moment.", "By Löwdin's projections, Sb's valence shell holds 1.43 s and 3.65 p electrons, of which the p orbital along the axis of Vzz holds 1.19 electrons, and the two across it 1.23 each on average. These counts move charge from anions to cations, so they compare only between sites with like neighbours, and to about 0.03 electron. In our tests an imbalance of under 0.2 electron followed the gradient poorly. In a few test crystals an s electron was worth about −19 mm/s of shift, and a p electron +1.", "The remaining notes are on the crystal's structure and ground state.", "The magnetic order is undecided, since the lowest states are too close to rank with confidence. DFT often gives a metal weak moments that the real one lacks, so this one's may not be real."]}, "run_times": {"this_property": ["r²SCAN single point with electric field gradients, 2 runs (16 atoms, spin-polarised): 38 s (324 k-points) and 66 s (704 k-points) on 16 vCPUs (AMD EPYC).", "r²SCAN single point (16 atoms, 324 k-points, spin-polarised): 2.1 min on 16 vCPUs (Intel Xeon).", "Together these used 62 vCPU-minutes."]}}